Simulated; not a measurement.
{"formula": "Sr2Ge3O8", "space_group": "C2/m", "property": "lattice thermal conductivity", "of": {"temperature_K": 600}, "method": {"name": "the phonons' Boltzmann equation with three-phonon, four-phonon and isotope scattering, and wave-like tunnelling between branches, on forces from r²SCAN", "program": "The DFT code, phono3py 4.13 and FourPhonon 1.3, with our own scripts for the force constants", "known_error": "In our tests near 300 K, some in PBEsol, crystals that were too anharmonic for this method or had imaginary modes came out at 0.3 to 4 times the measured value."}, "notes": ["The crystal is taken as perfectly ordered, and any mixing of its elements on one kind of site, as in a solid solution, would usually lower the conductivity, and greatly if their masses differ widely.", "An element's sites are numbered in the order in which the structure lists them.", "Wavevectors q are in the reciprocal axes of the conventional cell.", "The remaining notes are on the crystal's structure and ground state.", "The gap in r²SCAN is typically 20 to 30% too narrow, by our tests."], "caution": "Some of these results are doubtful; see the notes after them.", "values": {"conductivity_W_per_m_K": null}, "structure": {"cell": {"a": 11.768, "b": 5.973, "c": 4.969, "beta": 109.83}, "sites": [["Sr", "4i", 0.2778, 0, 0.8312], ["Ge", "2a", 0, 0, 0], ["Ge", "4h", 0, 0.2639, 0.5], ["O", "4i", 0.0936, 0, 0.3969], ["O", "4i", 0.3983, 0, 0.5256], ["O", "8j", 0.0904, 0.218, 0.8828]], "relaxed_in": "r²SCAN", "starting_structure": "a calculated one from the Alexandria database"}, "ground_state": {"method": "r²SCAN", "program": "dft", "energy_above_hull_meV_per_atom": 51, "magnetic_order": "none"}, "notes_on_the_results": {"notes": ["The conductivity isn't settled, since at 600 K the calculated widths of its phonons are on average 29.0% of their frequencies, counting none as over 100%, and we trust this perturbation theory only up to 8%. The fitted force constants give no imaginary phonon.", "The solution itself came to 1.08 W/(m K), as a mean over directions. That and the figures below may be far off, and count as no values. In our tests, crystals that were too anharmonic mostly came out at 0.4 to 0.9 times their measured conductivities, but CuI at 4 times. The force constants were fitted to the forces in 108 randomly displaced supercells, with Born charges found by perturbation theory with r²SCAN.", "By direction, the solution came to 0.86 W/(m K) along a, 1.16 along b and 1.25 along c, and its principal values are 0.82, 1.16 and 1.25. The lowest lies 3° from the normal to b and c.", "The heat capacity is 3.02 MJ/(m³ K). In displacements as large as classical thermal motion's, the cubic forces are 18% of the harmonic ones. The strongest bonds set that figure, which says little of a loosely held atom. Over all the modes, most of which carry little heat, the phonons' widths are on average 29.0% of their frequencies. Four-phonon collisions make 30% of the scattering of those that carry the heat.", "Half of the heat is carried by phonons below 186 cm⁻¹, and nine tenths below 585, in a spectrum that reaches 734. Half is carried by free paths of over 0.39 nm, in modes that hold 5.5% of the heat capacity. Half is carried by phonons that are faster than 2.5 km/s, and half by those that live longer than 0.17 ps. These medians follow whichever modes still carry the heat, so more scattering can raise them.", "By frequency, in steps of 100 cm⁻¹ from zero, the shares of the heat are 33, 18, 12, 8, 11, 9 and 8%, with 1% above 700. By branch, counted from the lowest at each wavevector, the first 6 carry 3, 21, 9, 6, 2 and 2%, and the other 33 together 57%.", "These are the 8 modes with the largest shares of the heat on this mesh of 810 wavevectors, each with its number of equivalent wavevectors, its frequency, speed and lifetime, and their joint share: branch 2 at q = (1/5, 0, 0), ×2, 20 cm⁻¹, 3.5 km/s, 12 ps, 4.9%; branch 3 at q = (1/5, 0, 0), ×2, 40 cm⁻¹, 6.5 km/s, 3.6 ps, 4.9%; branch 2 at q = (1/5, 0, −1/9), ×2, 27 cm⁻¹, 3.4 km/s, 8.3 ps, 3.9%; branch 2 at q = (0, 0, 1/9), ×2, 31 cm⁻¹, 4.1 km/s, 2.8 ps, 2.0%; branch 4 at q = (3/5, 0, −1/9), ×2, 100 cm⁻¹, 4.7 km/s, 2.2 ps, 1.1%; branch 2 at q = (2/5, 0, −2/9), ×2, 53 cm⁻¹, 3.1 km/s, 3.1 ps, 0.7%; branch 2 at q = (1/5, 0, −2/9), ×2, 51 cm⁻¹, 3.7 km/s, 1.7 ps, 0.6%; branch 4 at q = (2/5, 0, 1/9), ×2, 102 cm⁻¹, 5.2 km/s, 0.92 ps, 0.6%. The modes nearest Γ also stand for the longer waves that the mesh misses, so their shares, and those of the lowest frequencies, depend on the mesh. The four-phonon rates are sampled at random, so the lifetime and share of a mode that is scattered mostly that way can be far off.", "It would be 33% higher without four-phonon scattering, the same with one isotope of each element, and the same by relaxation times, which treat every collision as resisting the flow. Tunnelling between modes gives 71% of it, or 0.77 W/(m K), which is left out of the shares of the heat above. Our own correction for the longest sound waves, which phono3py's mesh samples poorly, gives 2% of the conductivity. In grains of 100 nm, whose walls scatter every phonon, it is 1.06 W/(m K), or 98% as much. Of the heat in those grains, tunnelling aside, half is carried below 208 cm⁻¹ and nine tenths below 590, and the lowest three branches carry 30%. With the bulk crystal's tunnelling, the conductivity within such a grain is 0.82 W/(m K) along a, 1.16 along b and 1.23 along c. Tunnelling isn't calculated again for the mean values without four-phonon scattering, with one isotope of each element and in grains, but is held at 0.77 W/(m K).", "By the fitted force constants, the lowest optical mode at Γ is 65 cm⁻¹, with 56% of its kinetic energy on Ge (56% on Ge2) and 42% on O (30% on O1); and the lowest mode of the waves that double the cell, at the zone-boundary point q = (1, 0, 0), is 38 cm⁻¹, with 48% of its kinetic energy on Ge (48% on Ge2), 35% on O (26% on O1) and 17% on Sr. Under 40 cm⁻¹ the fit can be off by tens of cm⁻¹, and can hide a weak instability.", "At 600 K its phonons are strongly damped. Heat then also shifts their frequencies, which is left out, and can change the value by a third or more.", "A separate calculation of its harmonic spectrum, by frozen waves, found no imaginary mode at its own wavevectors."]}, "run_times": {"this_property": ["Drawing of randomly displaced supercells: 2 s on 4 vCPUs (Intel Xeon).", "r²SCAN single point, 60 runs: from 12 s (39 atoms, 4 k-points) to 27 s (65 atoms, 4 k-points) on 4 vCPUs (AMD EPYC), summing to 21 min.", "r²SCAN single point, 52 runs: from 7 s (52 atoms, 2×2×2 k-mesh) to 19 s (65 atoms, 2×2×2 k-mesh) on 16 vCPUs (AMD EPYC), summing to 9.3 min.", "r²SCAN DFPT permittivity and Born charges with their ground state (13 atoms, 60 k-points, further k-points of its own for the field's response): 11 s on 16 vCPUs (AMD EPYC).", "phono3py and FourPhonon, phonon Boltzmann transport with three-phonon scattering and randomly sampled four-phonon processes, after a fit of force constants to given forces (13 atoms, 810 three-phonon q-points): 8.0 min on 16 vCPUs (AMD EPYC).", "Together these used 6.0 vCPU-hours."]}}